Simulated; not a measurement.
{"formula": "Sc3SiSe2", "space_group": "C2/c", "property": "phonon-limited electrical resistivity", "method": {"name": "Harmonic phonons and their coupling to the electrons by linear response in r²SCAN, without spin–orbit coupling, and then the Boltzmann equation, whose result our own script scales to the converged plasma energy", "program": "dft", "known_error": "In our tests it gave 0.35 to 1.6 times the measured resistivities of 37 compounds, and typically 0.85 times."}, "notes": ["The mesh of phonons stands for a supercell 12 Å wide. The electrons' smearing of 0.4 eV, with which the phonons were calculated, can hide a weak charge-density wave. For the sums over the Fermi surface, the phonons and their coupling were interpolated onto a much denser mesh.", "The resistivity that is given without an axis is the inverse of the conductivity's mean over directions, the mean free path is a mean too, and the plasma energy a root mean square.", "In our tests on 20 superconductors, λ in r²SCAN was typically 1.5 times the value inferred from experiment."], "caution": "Some of these results are doubtful; see the notes after them.", "structure": {"cell": {"a": 6.743, "b": 11.587, "c": 6.688, "beta": 109.72}, "sites": [["Sc", "4c", 0.25, 0.25, 0], ["Sc", "8f", 0.2329, 0.0778, 0.4995], ["Si", "4e", 0, 0.9133, 0.25], ["Se", "4e", 0, 0.2538, 0.25], ["Se", "4e", 0, 0.5826, 0.25]], "relaxed_in": "r²SCAN", "starting_structure": "a calculated one from the Alexandria database"}, "values": {"resistivity_300K_microohm_cm": 20, "principal_resistivity_300K_microohm_cm": [19, 19, 23], "directions_of_principal_resistivity": ["at 40° to c", "along b", "at 20° to a"], "resistivity_rise_300K_percent_per_K": 0.39, "resistivity_77K_microohm_cm": 2.2, "resistivity_of_8nm_wire_along_best_of_three_axes_300K_microohm_cm": 46, "current_weighted_mean_free_path_300K_nm": 11, "drude_lifetime_300K_fs": 17, "electronic_thermal_conductivity_by_wiedemann_franz_300K_W_per_m_K": 36, "plasma_energy_eV": 3.8, "principal_plasma_energy_eV": [3.5, 3.9, 3.9], "directions_of_principal_plasma_energy": ["at 17° to a", "along b", "at 37° to c"], "root_mean_square_fermi_speed_1e6_m_per_s": 0.59, "states_of_both_spins_at_fermi_level_per_eV_per_atom": 0.32, "electron_phonon_coupling_lambda": 0.21, "transport_electron_phonon_coupling": 0.26, "phonon_energy_below_which_half_of_the_transport_coupling_lies_meV": 24, "phonon_energy_below_which_half_of_the_resistivity_at_77K_lies_meV": 19}, "ground_state": {"method": "r²SCAN", "program": "dft", "energy_above_hull_meV_per_atom": 0, "magnetic_order": "none"}, "notes_on_the_results": {"notes": ["In μΩ cm, the resistivity is 1207 times the transport coupling, λ_tr, over the square of the plasma energy in eV, times 0.92 for how fully 300 K excites the phonons, and times 0.98 for the rest: the current favours the states that scatter least, and the bands change within kT of the Fermi level. The rise with temperature and the value at 77 K are by Ziman's formula, which at 77 K lay 10 to 80% above the full Boltzmann equation in our tests.", "The wire is a square one along b, the best of three directions at right angles, whose walls scatter every electron diffusely. Wires in other directions may differ: in our two tests on cubic metals, they gave up to 7% more in NiAl, and about twice as much in ReO₃.", "The mean free path isn't scaled to the converged plasma energy, and its convergence with the mesh for the Fermi surface wasn't checked. With an eighth of the points on the mesh for the Fermi surface, the resistivity comes out 3% lower, and changes by up to 4% along single directions, and the wire's differs by 7%. The full mesh's density of states is within 3% of the converged one. The phonons' own mesh wasn't refined. At q = (0, 1, 0), q = (0, 1, 0.5), q = (0.5, 0.5, 0) and q = (0.5, 0.5, −0.5) in the reciprocal axes of the cell that is given, where a distortion would double the primitive cell, the phonons are merely interpolated, so an instability there could be missed."]}, "run_times": {"this_property": ["r²SCAN single point (12 atoms, 36 k-points): 11 s on 4 vCPUs (Intel Xeon Platinum 8488C).", "r²SCAN single point (12 atoms, 448 k-points): 18 s on 16 vCPUs (AMD EPYC).", "r²SCAN relaxation (12 atoms, 180 k-points, 2 steps): 24 s on 4 vCPUs (Intel Xeon 6975P-C).", "r²SCAN DFPT electron–phonon coupling with its ground state, Boltzmann resistivity and Eliashberg equations (12 atoms, 162 k-points, 6-point q-mesh, 3,072-point fine k- and q-mesh): 2.8 h on 60 vCPUs (Intel Xeon).", "Together these used 170 vCPU-hours."]}}